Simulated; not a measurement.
{"formula": "BaAg2SiF8", "space_group": "P2/m", "property": "band gap", "method": {"name": "HSE06, without phonons or spin–orbit coupling, but for the values that name the coupling", "program": "dft", "known_error": "In our tests on ten ionic halides to which it gave 4 to 6 eV, HSE06 was 1.1 to 2.6 eV narrower than the measured band gap."}, "values": {"band_gap_eV": 4.21, "gap_type": "direct", "valence_top_at": "Γ", "conduction_bottom_at": "Γ", "least_direct_gap_eV": 4.21, "band_gap_with_spin_orbit_eV": 4.16}, "structure": {"cell": {"a": 4.497, "b": 7.4, "c": 5.421, "beta": 98.99}, "sites": [["Ag", "2i", 0, 0.2618, 0], ["Ba", "1g", 0.5, 0, 0.5], ["Si", "1h", 0.5, 0.5, 0.5], ["F", "2m", 0.0488, 0, 0.7603], ["F", "2n", 0.1703, 0.5, 0.302], ["F", "4o", 0.375, 0.3348, 0.677]], "relaxed_in": "r²SCAN", "starting_structure": "a calculated one from the Alexandria database"}, "ground_state": {"method": "r²SCAN", "program": "dft", "energy_above_hull_meV_per_atom": 95, "band_gap_eV": 2.7, "magnetic_order": "none"}, "notes_on_the_results": {"notes": ["The gap with spin–orbit coupling is HSE06's, less the 0.05 eV that the coupling takes from the gap in r²SCAN on this structure."]}, "run_times": {"this_property": ["HSE06 single point with band energies (12 atoms, 60 k-points, bands at 6 k-points): 14 s on 16 vCPUs (AMD EPYC).", "r²SCAN+SOC single point with band energies (12 atoms, 60 k-points, with a search for the band edges over many further k-points): 15 s on 16 vCPUs (AMD EPYC).", "Together these used 7.7 vCPU-minutes.", "Of these, the runs added for a study of the band edges with spin–orbit coupling (methods run: r²SCAN+SOC) used 4.0 vCPU-minutes.", "A calculation may also rest on runs that weren't added for it."]}}